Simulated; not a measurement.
{"formula": "RbSb2O4(PO4)", "space_group": "C2/c", "property": "band gap under pressure", "method": {"name": "r²SCAN, from cells of slightly less and more volume with the shape and atoms relaxed, at 0 K", "program": "dft", "known_error": "In our tests of r²SCAN on nine mostly stiff crystals without moments, the gap's dE/d ln V was on average 1.0 eV from the measured one and its dE/dP 7 meV per GPa, though a soft crystal's error per GPa can be many times that."}, "notes": ["The slopes leave out spin–orbit coupling, which can change them.", "The remaining notes are on the crystal's structure and ground state.", "The gap in r²SCAN is typically 20 to 30% too narrow, by our tests."], "structure": {"cell": {"a": 12.537, "b": 7.14, "c": 15.101, "beta": 96.63}, "sites": [["Rb", "8f", 0.0314, 0.1187, 0.3895], ["Sb", "8f", 0.1772, 0.3697, 0.9368], ["Sb", "8f", 0.249, 0.3704, 0.2538], ["P", "8f", 0.0997, 0.3903, 0.6069], ["O", "8f", 0.0164, 0.3722, 0.9349], ["O", "8f", 0.1127, 0.447, 0.1742], ["O", "8f", 0.1274, 0.2022, 0.6537], ["O", "8f", 0.1636, 0.1849, 0.841], ["O", "8f", 0.1683, 0.1653, 0.026], ["O", "8f", 0.1705, 0.4209, 0.3557], ["O", "8f", 0.1712, 0.4224, 0.5322], ["O", "8f", 0.1862, 0.1197, 0.248]], "relaxed_in": "r²SCAN", "starting_structure": "a calculated one from the Materials Cloud three-dimensional crystals database, as copied in the data set Massive Atomic Diversity"}, "values": {"gap_slope_with_pressure_meV_per_GPa": 91.5, "gap_slope_with_log_volume_eV": -8.06, "least_direct_gap_slope_with_log_volume_eV": -8.63, "hydrostatic_bulk_modulus_GPa": 88.0}, "ground_state": {"method": "r²SCAN", "program": "dft", "energy_above_hull_meV_per_atom": 0, "band_gap_eV": 3.21, "band_gap_with_spin_orbit_eV": 3.21, "magnetic_order": "none"}, "notes_on_the_results": {"notes": ["With 2% less and more volume (steps of 0.02 in ln V), and the shape and atoms relaxed, the pressure changes by +1.82 and −1.70 GPa, which is a bulk modulus of 88.0 GPa. Each 1% of volume changes a by 0.54%, b by 0.21% and c by 0.27%, and the angles too.", "The r²SCAN gap changes by +157 meV when squeezed and by −165 meV when stretched, so dE/d ln V is −8.06 eV and dE/dP is 91.5 meV per GPa.", "The least direct gap changes by +169 meV when squeezed and by −176 meV when stretched, so its dE/d ln V is −8.63 eV and its dE/dP is 98.1 meV per GPa."]}, "run_times": {"this_property": ["r²SCAN relaxation in a fixed cell, 7 runs (48 atoms, 72 k-points): from 36 s to 3.0 min (both of those: 6 steps) on 16 vCPUs, summing to 10 min.", "r²SCAN single point with band energies, 3 runs (48 atoms, 16 k-points, bands at 31 k-points): 11 to 33 s each on 16 vCPUs, summing to 70 s.", "Together these used 3.0 vCPU-hours."]}}